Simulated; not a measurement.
{"formula": "Li2AgSn", "space_group": "Fm-3m", "property": "plasma frequency and Fermi velocity", "method": {"name": "r²SCAN", "program": "The DFT code and BoltzTraP2 26.3.1", "known_error": "In our tests on 28 metals, its plasma frequencies missed the measured ones by 13% in the median and were mostly too high, most of all in the magnets Fe and FeSn, at 1.7 and 2.6 times the measured."}, "notes": ["BoltzTraP2 interpolated the bands from 104 irreducible k-points. The sums over the Fermi surface are at 300 K, without spin–orbit coupling. The plasma frequency is Drude's, unscreened. All electrons are taken to have one mean free path λ, which isn't calculated. Correlations that make electrons heavier are left out.", "The remaining notes are on the crystal's structure and ground state.", "A real form can lie above another if it is made at high pressure or temperature. DFT can also misrank two forms, as r²SCAN puts rutile above anatase, and hcp Co above bcc."], "values": {"plasma_frequency_eV": 7.2, "rms_fermi_velocity_1e5_m_per_s": 10.9, "resistivity_times_mean_free_path_1e-16_ohm_m2": 10.5}, "structure": {"cell": {"a": 6.48}, "sites": [["Li", "8c", 0.25, 0.25, 0.25], ["Ag", "4a", 0, 0, 0], ["Sn", "4b", 0.5, 0.5, 0.5]], "relaxed_in": "r²SCAN", "starting_structure": "a calculated one from the Materials Project"}, "ground_state": {"method": "r²SCAN", "program": "dft", "energy_above_hull_meV_per_atom": 88, "magnetic_order": "none"}, "notes_on_the_results": {"notes": ["On their own k-mesh, these sums have 0.28 states per eV and atom at the Fermi level.", "The remaining notes are on the crystal's structure and ground state.", "The crystal lies 88 meV per atom above another structure of this formula, a measured one (COD 1509448) in space group F-43m."]}, "run_times": {"this_property": ["r²SCAN single point with band energies, 3 runs (4 atoms, 9×9×9 k-mesh): from 5 s (bands at 47 k-points) to 7 s (bands at 320 k-points) on 4 vCPUs (AMD EPYC), summing to 19 s.", "BoltzTraP2, band interpolation and Boltzmann transport, 2 runs (4 atoms, 4 bands): 8 s (104 irreducible k-points) and 10 s (47 irreducible k-points) on 4 vCPUs (Intel Xeon).", "Together these used 2.5 vCPU-minutes."]}}